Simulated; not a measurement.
{"formula": "BN", "space_group": "P6_3/mmc", "property": "doping limits", "method": {"name": "r²SCAN+rVV10 supercells of the charged native defects, at one k-point, corrected for their size, and set against HSE06's band edges, with the energies of some that come near setting a limit from a larger supercell of 200 atoms", "program": "VASP 6.6.1, with our DFT code for the band edges and the permittivity, and pydefect 0.10.1 for the correction", "known_error": "Where two crystals' limits differed by 0.75 eV or more, the one with the lower value had reached the higher measured carrier density in 26 of 26 p-type pairs, mostly against three oxides, and 36 of 47 n-type ones, and in wide gaps the limits can be too hopeful by 0.7 eV or more."}, "notes": ["The limits are from vacancies of B and N; interstitial B and N; the antisites N on B and B on N. Net charges are in brackets, with any spin. With its electrons paired, each is taken at its usual charges, or, if it has none, at growing charges of both signs, up to one that is too great for it, and beyond 4 only as far as its ions' full charges lead. Unpaired electrons are tried where one of those states has a level for them. A listed state needn't be the defect's stable one anywhere in the gap, and at a high charge may include carriers that the host traps beside it. The supercell has 96 atoms, and its images lie 9.9 Å apart. There, at one mean-value k-point, away from Γ, VASP relaxed 29 defect structures with PBEsol, and then, with r²SCAN+rVV10, each defect's best at each charge that it held. A relaxation stops, often at its first step in the second functional, once it is predicted to gain under 4 meV more in the first or 8 meV in the second, and that gain is counted. One that runs out of steps may have up to 50 meV left. The size correction (after Kumagai and Oba) uses a static permittivity of 3.2 to 6.3 by axis.", "A limit is the Fermi level at which the first of these native defects costs nothing, and says nothing of whether a dopant dissolves or is shallow.", "The remaining notes are on the crystal's structure and ground state.", "The gap in r²SCAN+rVV10 is typically 20 to 30% too narrow, by our tests."], "values": {"host_band_gap_eV": 5.52, "p_type_limit_above_valence_band_eV": -0.69, "n_type_limit_below_conduction_band_eV": -0.2, "growth_for_these_limits": "the best for each doping"}, "structure": {"cell": {"a": 2.501, "c": 6.526}, "sites": [["B", "2c", "1/3", "2/3", 0.25], ["N", "2d", "1/3", "2/3", 0.75]], "relaxed_in": "r²SCAN+rVV10", "starting_structure": "a measured one from the Crystallography Open Database"}, "ground_state": {"method": "r²SCAN+rVV10", "program": "our DFT code", "energy_above_hull_meV_per_atom": 0, "magnetic_order": "none"}, "notes_on_the_results": {"notes": ["Aligned by the mean electrostatic potential, HSE06's valence-band top lies 0.54 eV below r²SCAN+rVV10's, and its conduction-band bottom 0.23 eV above r²SCAN+rVV10's, whose gap is 4.76 eV with the supercell's settings. The chemical potentials are bounded by the crystal's competing phases, calculated in our DFT code with r²SCAN+rVV10 at 0 K, and by N₂ at 1000 K and 1 bar, with free energies from CODATA and the NIST-JANAF tables. Any lower form of its own formula is ignored.", "With r²SCAN+rVV10, VASP also relaxed the defects that come within 0.2 eV of setting a limit in a larger supercell, of 200 atoms whose images lie 12.5 Å apart, and corrected them likewise. That changed their energies by −0.34 eV for interstitial B (3+) and −0.30 eV for interstitial N (3−). The results include those changes, while the structures and the other defects' energies are the first cell's. The first cell alone gave a p-type limit of −0.80 eV and an n-type limit of −0.30 eV. In our tests, doubling the cell once more moved such defects' pinning levels by 0.03 eV on average, either way, and by 0.16 at most.", "p-type limit: −0.69 eV, counted from the valence-band top into the gap, and so inside the band. Only with the Fermi level there would interstitial B (3+) cost nothing. In a gap this wide, the error in that edge leaves it open whether p-type doping is hindered. This is in the growth that favours p-type doping most, with chemical potentials, counted from the elements at 0 K, of −1.79 eV for B and −1.03 eV for N, in equilibrium with N₂ gas at 1000 K and 1 bar.", "In that growth, with the Fermi level at the valence-band top, the formation energies, in the order in which the donors would pin it, are 2.06 eV for interstitial B (3+), 3.74 eV for N on B (2+), 5.17 eV for interstitial B (2+, spin 1/2), 3.81 eV for the N vacancy (+), 4.10 eV for N on B (+, spin 1/2) and 6.09 eV for interstitial N (+). Interstitial B (3+) has 4 N at 1.58 to 1.62 Å and 1 B at 1.78 Å, and one B atom has moved 0.9 Å away from it.", "n-type limit: −0.20 eV, counted from the conduction-band bottom into the gap, and so inside the band. Only with the Fermi level there would interstitial N (3−) cost nothing. In a gap this wide, the error in that edge leaves it open whether n-type doping is hindered. This is in the growth that favours n-type doping most, with chemical potentials, counted from the elements at 0 K, of 0.00 eV for B and −2.82 eV for N, in equilibrium with elemental B.", "In that growth, with the Fermi level at the conduction-band bottom, the formation energies, in the order in which the acceptors would pin it, are 0.61 eV for interstitial N (3−), 1.31 eV for B on N (2−), 3.76 eV for the B vacancy (3−), 3.08 eV for interstitial N (2−, spin 1/2), 2.38 eV for B on N (−, spin 1/2), 4.94 eV for the B vacancy (2−, spin 1/2), 4.17 eV for the N vacancy (−) and 4.51 eV for interstitial N (−). For the N vacancy (3−) there is only a rough estimate from PBEsol, by which it would pin the Fermi level later. Interstitial N (3−) has 4 B at 1.56 to 1.62 Å, and one N atom has moved 1.0 Å away from it.", "HSE06 often falls short in a gap this wide. DD-RSH-CAM, a hybrid whose exact exchange follows the crystal's screening in r²SCAN, puts the band edges 6.7 eV apart, by our DFT code and without spin–orbit coupling. With its edges in place of HSE06's, the same defects would give a p-type limit of −0.06 eV and an n-type limit of 0.39 eV. In our tests on four oxides and nitrides, published n-type limits lay within about 0.2 eV of DD-RSH-CAM's, and three p-type ones between the two hybrids'.", "The N vacancy (3+), the N vacancy (2+), interstitial N (3+) and interstitial N (2+) are left out, since each doesn't hold that charge here, and takes electrons from the valence band or from distant atoms. Whether a defect holds a charge was tested only in PBEsol or r²SCAN, so a state that is left out might be held with the Fermi level between r²SCAN's band edge and HSE06's. The p-type limit lies beyond r²SCAN's own band edge, so such a state could pin the Fermi level sooner."]}, "run_times": {"this_property": ["Our DFT code, r²SCAN single point, 2 runs (4 atoms): 3 s (324 k-points) and 7 s (1,350 k-points) on 4 vCPUs.", "Our DFT code, r²SCAN single point with band energies, 4 runs (4 atoms): from 2 s (720 k-points, bands at 4 k-points) to 4 s (324 k-points, bands at 140 k-points) on 4 vCPUs, summing to 12 s.", "Our DFT code, HSE06 single point with band energies (4 atoms, 192 k-points, bands at 6 k-points): 12 s on 16 vCPUs (AMD EPYC).", "Our DFT code, r²SCAN DFPT Γ-point phonons, permittivity and Born charges with their ground state (4 atoms, 324 k-points, 324-point k-mesh for the density and further k-points of its own for the field's response): 8 s on 4 vCPUs (Intel Xeon 6975P-C).", "pydefect, finite-size charge corrections, 45 runs: 2 to 3 s each on 4 vCPUs, summing to 95 s.", "Our DFT code, r²SCAN DFPT permittivity and Born charges with their ground state (4 atoms, 324 k-points, 324-point k-mesh for the density and further k-points of its own for the field's response): 16 s on 4 vCPUs (Intel Xeon).", "Our DFT code, RPA@r²SCAN dielectric matrix at one q-point with its ground state (4 atoms, 18 k-points, 317 empty bands, 150 eV screening cutoff): 2 s on 4 vCPUs (AMD EPYC).", "Our DFT code, DD-RSH-CAM single point (4 atoms, 192 k-points): 3 s on 16 vCPUs (AMD EPYC).", "Our DFT code, DD-RSH-CAM's screened stand-in single point with band energies (4 atoms, 192 k-points, bands at 6 k-points): 11 s on 16 vCPUs (AMD EPYC).", "Its runs, timed or not, include those on the perfect crystal, and any on an element, but not those behind its hull of competing phases."]}}